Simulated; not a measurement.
{"formula": "KMgF3", "space_group": "Pm-3m", "property": "the electronic and static permittivities, Born charges and optical vibrations at Γ", "method": {"name": "the dielectric response, starting from the crystal as relaxed in PBEsol", "program": "our DFT code", "run_in": "PBEsol", "as_run": ["Our DFT code calculated the response to a field and the vibrations at Γ by perturbation theory in PBEsol, for the relaxed crystal."], "by_quantity": ["birefringence: PBEsol, of the electrons alone, at long wavelengths; in size", "refractive index: PBEsol, of the electrons alone, at long wavelengths"], "in_general": "Perturbation theory gives the electronic permittivity and, except in most magnets, the Born charges. Where it can't take the ground state's functional, another stands in. Harmonic vibrations give the ions' part. Against measurements, r²SCAN's electronic permittivity was typically 5% off (HSE06's 2%), at worst 31% high or 66% low, and the top frequency 3%. Across 120 crystals, r²SCAN's static permittivity was typically 4% off below 20, and 21% above. Our DFT code gives the electrons' response and force constants. A repeat uses VASP. Our own scripts take slopes where runs give only forces or Berry phases, impose symmetry and sum rules, find the modes, and apply Gonze and Lee's formulas."}, "notes": ["Our DFT code calculated the response to a field and the vibrations at Γ by perturbation theory in PBEsol, for the relaxed crystal."], "structure": {"cell": {"a": 3.991}, "sites": [["K", "1a", 0, 0, 0], ["Mg", "1b", 0.5, 0.5, 0.5], ["F", "3c", 0, 0.5, 0.5]], "relaxed_in": "PBEsol", "starting_structure": "a measured one from the Crystallography Open Database"}, "values": {"electronic_permittivity": 2.12, "static_permittivity": 7.1, "refractive_index": 1.456, "birefringence": 0, "lowest_optical_vibration_at_Γ_in_cm⁻¹": 142, "highest_vibration_at_Γ_without_the_longitudinal_shift_in_cm⁻¹": 461, "highest_vibration_at_Γ_with_the_longitudinal_shift_in_cm⁻¹": 552}, "notes_on_the_results": {"notes": ["Electronic permittivity ε∞, with the ions held: 2.12. Well below the gap and above the vibrations, the mean gives a refractive index of 1.456.", "Born charges in e, as means over directions: K +1.19, Mg +2.00, F −1.06 (principal values −1.28, −0.96 and −0.96).", "Static permittivity, with the ions free and the cell held: 7.06. Of the 4.94 that the ions add to the mean, 3.03 comes from the vibration at 142 cm⁻¹ (kinetic energy 67% K and 28% F), 1.29 from that at 281 cm⁻¹ (55% F and 44% Mg) and 0.63 from that at 461 cm⁻¹ (69% F and 31% Mg). The polar vibrations' mean frequency, weighted by what each adds and taken over inverse squares, is 171 cm⁻¹.", "Optical vibrations at Γ, without the longitudinal shift, in cm⁻¹: 142* (×3), 181 (×3), 281* (×3), 461* (×3). Those marked * are infrared-active. The lowest one's kinetic energy is 67% K and 28% F, and the highest one's 69% F and 31% Mg. With the field that a long polar wave brings, the highest frequency in any direction is 552 cm⁻¹, and that vibration's kinetic energy is 52% F and 47% Mg."]}, "run_times": {"this_calculation": ["Our DFT code, PBEsol DFPT Γ-point phonons, permittivity and Born charges with their ground state (5 atoms, 128 k-points): 8 s on 4 vCPUs (AMD EPYC)."]}}